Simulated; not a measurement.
{"formula": "PtInSb", "space_group": "F-43m", "property": "Mössbauer parameters", "of": {"nucleus": "121Sb"}, "method": {"name": "r²SCAN", "program": "dft", "known_error": "In our tests its isomer shifts missed 16 measured ones by 0.5 mm/s on average, and its quadrupole couplings missed 83 measured ones of various elements, three of them Sb's, by 10% in the median."}, "notes": ["The parameters are for atoms at rest. Velocities are for the γ ray of 37.13 keV.", "The isomer shift is against InSb, from the density at the nucleus by a straight line that is fitted to the measured shifts of 16 sites. In our tests that line put InSb itself at +0.47 mm/s, and not at zero. How well it ranks similar crystals hasn't been tested.", "The values leave out spin–orbit coupling."], "structure": {"cell": {"a": 6.477}, "sites": [["Pt", "4a", 0, 0, 0], ["In", "4c", 0.25, 0.25, 0.25], ["Sb", "4d", 0.75, 0.75, 0.75]], "relaxed_in": "r²SCAN", "starting_structure": "a calculated one from the Open Quantum Materials Database"}, "values": {"sites": {"Sb": {"isomer_shift_mm_per_s": -1.04, "quadrupole_coupling_mm_per_s": 0}}}, "ground_state": {"method": "r²SCAN", "program": "dft", "energy_above_hull_meV_per_atom": 110, "magnetic_order": "none"}, "notes_on_the_results": {"notes": ["By Löwdin's projections, Sb's valence shell holds 1.61 s and 3.22 p electrons. These counts move charge from anions to cations, so they compare only between sites with like neighbours, and to about 0.03 electron. In a few test crystals an s electron was worth about −19 mm/s of shift, and a p electron +1."]}, "run_times": {"this_property": ["r²SCAN single point with electric field gradients, 2 runs (3 atoms): 22 s (18×18×18 k-mesh) and 45 s (25×25×25 k-mesh) on 4 vCPUs (Intel Xeon).", "r²SCAN single point (3 atoms, 15×15×15 k-mesh): 16 s on 4 vCPUs (Intel Xeon).", "Together these used 5.5 vCPU-minutes."]}}